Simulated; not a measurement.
{"formula": "Ra2La4CuPtO10", "space_group": "Cmmm", "property": "Bader charges", "method": {"name": "r²SCAN+U (U = 3 eV on Cu), with Bader's analysis of the density", "program": "our DFT code", "known_error": "In our tests on over 100 crystals, our DFT code's and VASP's mean charges of an element differed by 0.01 e in the median, and by about 0.3 e at most, in perchlorates, where our DFT code's match a calculation with all the electrons."}, "notes": ["Sites are numbered by element in the order of the structure's list, and are given only where an element's atoms differ by 0.05 e or more.", "A Bader charge is not an oxidation state: in a salt it's usually smaller, and in an alloy it also counts how the atoms share the space.", "Our own script averages the atoms' charges, and gives any maximum of the density on a bond between two like atoms of a non-metal or metalloid to those atoms.", "The values leave out spin–orbit coupling.", "The remaining notes are on the crystal's structure and ground state.", "Nearly all the compounds of Ra from which the hull is built are copies of like elements' compounds, so a missing competing phase is likelier than usual.", "In our tests on ten oxides and oxychlorides of divalent Cu, the gap in r²SCAN with a U missed measured ones by 0.4 eV on average, and was from 1.0 too narrow to 0.4 too wide.", "With spin–orbit coupling a gap in r²SCAN+U is usually too narrow, so it needn't be nearer the real one than the gap without.", "r²SCAN+U can choose the wrong magnetic order, or give one to a crystal that really has none.", "Where Cu is beyond divalent, the gap and the moments can be false: r²SCAN with a U gave both to LaCuO₃, whose films are paramagnetic metals (Wang et al., arXiv:2504.07369, 2025)."], "caution": "The crystal's structure or ground state is in some doubt; see the notes after the results.", "structure": {"cell": {"a": 9.737, "b": 9.83, "c": 5.947}, "sites": [["Ra", "4e", 0.25, 0.25, 0], ["La", "4h", 0.173, 0, 0.5], ["La", "4j", 0, 0.3223, 0.5], ["Cu", "2a", 0, 0, 0], ["Pt", "2b", 0.5, 0, 0], ["O", "4f", 0.25, 0.25, 0.5], ["O", "8n", 0, 0.1358, 0.2417], ["O", "8o", 0.3583, 0, 0.2468]], "relaxed_in": "r²SCAN+U (U = 3 eV on Cu)", "starting_structure": "a guess, made by putting other elements into another crystal's structure, with its cell estimated from like compounds, by learned potentials and a fit to DFT's volumes"}, "values": {"mean_charges_e": {"Ra": 1.58, "La": 2.08, "Cu": 1.0, "Pt": 0.69, "O": -1.32}, "charges_of_unlike_sites_e": {"O1": -1.41, "O2": -1.33, "O3": -1.26}, "mean_basin_volumes_Å3": {"Ra": 26.1, "La": 17.4, "Cu": 12.1, "Pt": 18.8, "O": 13.2}}, "ground_state": {"method": "r²SCAN+U", "program": "our DFT code", "energy_above_hull_meV_per_atom": 0, "magnetic_order": "ferromagnetic", "kind_of_order_is_decided_in_this_method": false}, "notes_on_the_results": {"notes": ["The remaining notes are on the crystal's structure and ground state.", "The magnetic order is undecided, since the lowest states are too close to rank with confidence."]}, "run_times": {"this_property": ["Our DFT code, r²SCAN+U single point with Bader charges (18 atoms, 128 k-points, spin-polarised): 42 s on 16 vCPUs (Intel Xeon)."]}}